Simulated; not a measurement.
{"formula": "Zr3Ni20B6", "space_group": "Fm-3m", "property": "electric field gradients and quadrupole couplings", "method": {"name": "r²SCAN", "program": "our DFT code", "known_error": "In our tests on 74 crystals, 83 quadrupole couplings of various elements lay typically 10% from the measured ones, and within 25% four times in five, though small ones can be far off."}, "notes": ["The gradients are for atoms at rest. Vzz is the tensor's principal value of largest size. A coupling is the size of eQVzz/h, for the isotope's tabulated quadrupole moment Q (Stone, IAEA, INDC(NDS)-0833, 2021). A site's number counts its element's sites in the structure's order."], "caution": "Some of these results are doubtful; see the notes after them.", "values": {"sites": {"Zr1": {"Vzz_1e21_V_per_m2": 0.0}, "Zr2": {"Vzz_1e21_V_per_m2": 0.0}, "Ni1": {"Vzz_1e21_V_per_m2": 3.71, "asymmetry": 0.0, "isotope": "61Ni", "quadrupole_coupling_size_MHz": 14.5, "highest_NQR_line_MHz": 7.26}, "Ni2": {"Vzz_1e21_V_per_m2": 0.7, "asymmetry": 0.8, "isotope": "61Ni", "quadrupole_coupling_size_MHz": 2.75, "highest_NQR_line_MHz": 1.52}, "B": {"Vzz_1e21_V_per_m2": 0.16, "asymmetry": 0.0, "Vzz_axis": "along ⟨100⟩", "isotope": "11B", "quadrupole_coupling_size_MHz": 0.155, "highest_NQR_line_MHz": 0.078}}}, "structure": {"cell": {"a": 10.599}, "sites": [["Zr", "4a", 0, 0, 0], ["Zr", "8c", 0.25, 0.25, 0.25], ["Ni", "32f", 0.3863, 0.3863, 0.3863], ["Ni", "48h", 0, 0.1725, 0.1725], ["B", "24e", 0.2669, 0, 0]], "relaxed_in": "r²SCAN", "starting_structure": "a calculated one from the Materials Project"}, "ground_state": {"method": "r²SCAN", "program": "our DFT code", "energy_above_hull_meV_per_atom": 0, "magnetic_order": "none"}, "notes_on_the_results": {"notes": ["Among the atoms of B, Vzz lies along 3 different directions.", "By Löwdin's projections, B's p orbital along the axis of Vzz holds 0.97 electrons, and the two across it 0.99 each on average. These counts move charge from anions to cations, so they compare only between sites with like neighbours, and to about 0.03 electron. In our tests an imbalance of under 0.2 electron followed the gradient poorly.", "The gradient at Ni1 and Ni2 is less sure than the known error says. In our repeats of gradients over 0.3 × 10²¹ V/m² that passed our other checks, our DFT code's and VASP's sizes differed by over a quarter at 17 of 48 sites of Ni and 12 of 44 of Ir, against 4% of all others.", "At Ni1 and Ni2, a coarser mesh of k-points may change the gradient by up to a quarter, or by 0.04 × 10²¹ V/m² where it is small.", "Where the asymmetry is near 1, Vzz's sign and axis say little."]}, "run_times": {"this_property": ["Our DFT code, r²SCAN single point with electric field gradients (29 atoms, 7×7×7 k-mesh): 11 s on 16 vCPUs (AMD EPYC).", "Our DFT code, r²SCAN single point with electric field gradients (29 atoms, 6×6×6 k-mesh): 36 s on 4 vCPUs (AMD EPYC).", "Our DFT code, r²SCAN single point (29 atoms, 7×7×7 k-mesh): 20 s on 16 vCPUs (AMD EPYC).", "Together these used 11 vCPU-minutes."]}}